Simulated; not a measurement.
{"material": "ScCu₂Ga on BAs(110)", "family": "metallic compounds on III–V and II–VI semiconductors", "design": {"semiconductor": "BAs", "face": "(110)", "contact": "ScCu2Ga"}, "name": "ScCu₂Ga on BAs(110)", "semiconductor": "BAs", "semiconductor_face": "(110)", "contact": "ScCu2Ga", "contact_structure": "relaxed from COD 1524876", "contact_space_group": "Fm-3m", "spin": "none, so any magnetic order is left out", "terminating_element": null, "segregated_element": null, "method": "Periodic cells of alternating semiconductor and contact, each with two interfaces and its own orientation of the contact, which takes the strain. The learned potential PET-MAD chose each cell's endings and arrangement. Our DFT code then relaxed all but the semiconductor's middle in r²SCAN (PAW, 480 eV). A barrier joins r²SCAN's Fermi level to the bulk's HSE06 band edges through the electrostatic potential in that middle, with spin–orbit coupling in the valence edge. It and the interface energy are means of the cell's two interfaces. The interface energy is against the bulk semiconductor and the strained contact, whose strain energy is the learned potential's, at the chemical potentials given, which are in the middle of any range that is left free, and against the pure element for any added atoms. That with no reservoir has each cell at the potentials that favour it least, of those that the two crystals allow. A relaxation has settled once its forces are under 0.12 eV/Å and the next step promises under 0.03 eV, or once they are under 0.35 eV/Å and two steps have gained under 0.03 eV.", "check_against_measurements": {"summary": "This method failed its comparison with measurements on such contacts. Against 47 published barriers of cleanly laid contacts on III–V crystals, nearly all pure metals and two on an antimony-covered face, it was 0.30 eV off (root mean square), and 0.19 eV too low on average. The difference between two contacts on one crystal was 0.22 eV off, which is worse than the 0.17 eV of predicting none, though the difference between two semiconductors under one metal did beat that. These compounds, the ordered alloys and interface energies are unchecked. So these values are this method's, and aren't known to be a real contact's.", "properties": {}}, "notes": ["with one cell, the barrier is that of the arrangement found, and another search could give a different one", "arsenic's chemical potential is against its layers as r²SCAN relaxed them, which lie much further apart than in grey arsenic", "every interface is clean and at 0 K; the search lets the outer 3 to 4 Å of each crystal mix, which for a reactive metal can take up most or all of the contact, as that may be only 11 Å thick", "the search is short and can miss the lowest arrangement, and the barriers have no image lowering or band bending", "the k-mesh is shifted to leave out the zone's centre, so states at a band's very edge aren't sampled; a negative barrier means that the Fermi level lies in the band, and its size is rough", "VASP supplied the band edges' small steps from the k-mesh to the true extrema, and the spin–orbit shift"], "caution": "Some of these results are doubtful; see the notes after them.", "electron_barrier_eV": 1.54, "hole_barrier_eV": 0.22, "hse06_band_gap_eV": 1.76, "interface_energy_J_per_m2": 0.29, "interface_energy_with_no_reservoir_J_per_m2": 0.94, "values_are": "means over the cells", "cells_without_a_result": 0, "barrier_standard_error_eV": 0.14, "barrier_standard_error_is": "from the 0.14 eV by which such a contact's cells usually scatter", "chemical_potentials_against_the_elements_eV": {"B": -0.1, "As": -0.1, "Sc": -0.55, "Cu": -0.27, "Ga": -0.55}, "cells": [{"contact_face": "(110)", "contact_strains_percent": [-4.4, -4.4], "area_angstrom2": 48.6, "formula": "As36B32Cu21Ga11Sc14", "electron_barrier_eV": 1.54, "hole_barrier_eV": 0.22, "interface_energy_J_per_m2": 0.29, "rough_electron_barriers_at_the_semiconductors_upper_and_lower_faces_from_the_field_in_its_middle_eV": [1.66, 1.42], "depth_of_the_deepest_atom_whose_bonding_differs_from_the_bulks_angstrom": 3.4, "k_mesh": [4, 4, 1], "largest_force_eV_per_angstrom": 0.048, "relaxation_settled": true, "thickest_mixed_layer_angstrom": 0.0, "contact_atoms": 46, "contact_atoms_over_3.6_angstrom_from_the_semiconductors": 31, "structure_from_the_learned_potential": {"lattice_angstrom": [[3.384, 4.786, 0.0], [-6.769, 4.786, 0.0], [2.451, -1.815, 34.209]], "species": ["Ga", "Ga", "Cu", "Cu", "Sc", "Sc", "Cu", "Cu", "Ga", "Cu", "Cu", "Cu", "Ga", "Sc", "Cu", "Sc", "Sc", "As", "As", "B", "As", "B", "As", "B", "As", "As", "B", "B", "As", "B", "As", "B", "As", "B", "As", "B", "As", "B", "As", "B", "As", "B", "As", "B", "As", "B", "As", "B", "As", "B", "As", "B", "As", "B", "As", "B", "As", "B", "As", "B", "As", "B", "As", "B", "As", "B", "As", "B", "As", "B", "As", "As", "B", "B", "As", "B", "B", "As", "B", "As", "As", "As", "As", "B", "As", "Sc", "Sc", "Sc", "Ga", "Cu", "Cu", "Sc", "Cu", "Cu", "Sc", "Ga", "Cu", "Ga", "Sc", "Sc", "Ga", "Ga", "Cu", "Cu", "Cu", "Cu", "Sc", "Sc", "Ga", "Ga", "Cu", "Cu", "Cu", "Cu"], "cartesian_positions_angstrom": [[-1.651, 3.1, -13.389], [-5.184, 5.602, -13.256], [-0.867, 0.763, -13.556], [0.854, 3.158, -13.504], [-3.201, 7.714, -13.182], [-0.244, 5.67, -13.278], [-4.096, 3.491, -12.498], [-2.483, 5.056, -11.979], [1.719, 4.447, -11.591], [-2.688, 2.124, -11.069], [-5.923, 4.511, -11.005], [-4.274, 6.571, -11.014], [-1.832, 6.979, -10.671], [-0.14, 2.204, -10.879], [-0.472, 4.76, -10.485], [-3.371, 4.217, -9.356], [2.27, 3.876, -9.024], [-5.302, 6.0, -8.81], [-1.892, 1.588, -8.642], [-0.015, 4.872, -8.451], [-1.73, 6.014, -8.357], [-5.086, 7.145, -6.811], [0.027, 3.625, -6.794], [-1.705, 2.472, -6.772], [-3.393, 3.654, -6.733], [-3.362, 8.357, -6.732], [-1.667, 7.207, -6.674], [-3.388, 4.802, -5.057], [-1.683, 5.965, -5.047], [-0.016, -0.013, -5.066], [-5.096, 5.963, -5.105], [0.021, 4.798, -5.071], [-1.676, 1.207, -5.099], [-1.692, 7.18, -3.384], [-3.384, 3.59, -3.384], [-5.077, 7.18, -3.384], [-3.384, 8.376, -3.384], [-1.692, 2.393, -3.384], [0.0, 3.59, -3.384], [-3.384, 4.786, -1.692], [-1.692, 5.983, -1.692], [-6.769, 4.786, -1.692], [-5.077, 5.983, -1.692], [0.0, 4.786, -1.692], [-1.692, 1.197, -1.692], [-1.692, 7.18, 0.0], [-3.384, 3.59, 0.0], [1.692, 2.393, 0.0], [-3.384, 8.376, 0.0], [-1.692, 2.393, 0.0], [0.0, 3.59, 0.0], [-3.384, 4.786, 1.692], [-1.692, 5.983, 1.692], [0.0, 0.0, 1.692], [-5.077, 5.983, 1.692], [0.0, 4.786, 1.692], [1.692, 5.983, 1.692], [-1.692, 7.18, 3.384], [-3.384, 3.59, 3.384], [-5.077, 7.18, 3.384], [-3.384, 8.376, 3.384], [-1.692, 2.393, 3.384], [0.0, 3.59, 3.384], [-3.383, 4.782, 5.103], [-1.691, 5.987, 5.075], [-0.006, -0.004, 5.065], [-5.085, 5.975, 5.062], [-0.003, 4.793, 5.073], [-1.693, 1.205, 5.09], [1.671, 2.398, 6.722], [-3.39, 8.341, 6.718], [0.004, 3.598, 6.761], [-1.694, 7.18, 6.759], [-1.688, 2.409, 6.799], [-3.388, 3.58, 6.827], [-3.389, 9.509, 8.378], [-0.013, 4.84, 8.415], [-5.125, 6.039, 8.418], [-3.418, 4.876, 8.457], [-1.647, 1.194, 8.491], [-1.683, 6.056, 8.469], [-0.137, 3.824, 10.204], [-3.417, 8.462, 10.165], [-1.173, 2.06, 10.311], [-3.808, 4.409, 10.49], [-5.559, 6.504, 11.069], [-1.832, 6.572, 11.114], [1.923, 4.938, 11.928], [-2.451, 2.816, 11.78], [-0.631, 4.368, 12.468], [-0.419, 6.685, 13.528], [-4.149, 4.639, 13.243], [-5.28, 7.177, 13.897], [-6.644, 5.012, 14.134], [-1.178, 2.487, 14.393], [-2.79, 7.354, 13.833], [-1.864, 4.971, 14.405], [0.776, 4.796, 14.572], [-0.994, 6.256, 16.467], [-4.204, 8.443, 16.333], [-6.05, 6.158, 16.448], [-2.599, 3.747, 16.607], [-0.125, 3.689, 16.667], [-3.669, 5.924, 15.745], [-5.004, 3.91, 15.761], [-1.728, 1.381, 16.768], [-4.364, 4.961, 18.403], [-0.971, 2.585, 19.102], [0.706, 4.949, 18.715], [-2.688, 7.359, 18.578], [-0.207, 7.282, 18.802], [-3.566, 9.686, 18.643], [-5.172, 7.419, 18.613], [-1.793, 5.046, 18.733]]}, "structure_relaxed_in_r2scan": {"lattice_angstrom": [[3.384, 4.786, 0.0], [-6.769, 4.786, 0.0], [2.386, -1.905, 34.159]], "species": ["Ga", "Ga", "Cu", "Cu", "Sc", "Sc", "Cu", "Cu", "Ga", "Cu", "Cu", "Cu", "Ga", "Sc", "Cu", "Sc", "Sc", "As", "As", "B", "As", "B", "As", "B", "As", "As", "B", "B", "As", "B", "As", "B", "As", "B", "As", "B", "As", "B", "As", "B", "As", "B", "As", "B", "As", "B", "As", "B", "As", "B", "As", "B", "As", "B", "As", "B", "As", "B", "As", "B", "As", "B", "As", "B", "As", "B", "As", "B", "As", "B", "As", "As", "B", "B", "As", "B", "B", "As", "B", "As", "As", "As", "As", "B", "As", "Sc", "Sc", "Sc", "Ga", "Cu", "Cu", "Sc", "Cu", "Cu", "Sc", "Ga", "Cu", "Ga", "Sc", "Sc", "Ga", "Ga", "Cu", "Cu", "Cu", "Cu", "Sc", "Sc", "Ga", "Ga", "Cu", "Cu", "Cu", "Cu"], "cartesian_positions_angstrom": [[-1.63, 3.12, -13.361], [-5.164, 5.62, -13.236], [-0.848, 0.783, -13.523], [0.868, 3.17, -13.483], [-3.205, 7.743, -13.16], [-0.221, 5.663, -13.222], [-4.082, 3.472, -12.57], [-2.538, 5.073, -11.992], [1.728, 4.433, -11.574], [-2.68, 2.118, -11.066], [-5.906, 4.476, -10.987], [-4.255, 6.641, -10.984], [-1.801, 6.965, -10.687], [-0.132, 2.187, -10.832], [-0.493, 4.749, -10.479], [-3.334, 4.238, -9.363], [2.206, 3.887, -8.999], [-5.271, 6.001, -8.818], [-1.908, 1.602, -8.676], [-0.022, 4.843, -8.448], [-1.694, 6.019, -8.345], [-5.09, 7.152, -6.797], [0.012, 3.614, -6.775], [-1.721, 2.464, -6.765], [-3.395, 3.652, -6.732], [-3.355, 8.357, -6.732], [-1.668, 7.205, -6.669], [-3.389, 4.804, -5.052], [-1.686, 5.968, -5.043], [-0.018, -0.014, -5.058], [-5.093, 5.963, -5.101], [0.015, 4.792, -5.063], [-1.682, 1.203, -5.101], [-1.692, 7.18, -3.384], [-3.384, 3.59, -3.384], [-5.077, 7.18, -3.384], [-3.384, 8.376, -3.384], [-1.692, 2.393, -3.384], [0.0, 3.59, -3.384], [-3.384, 4.786, -1.692], [-1.692, 5.983, -1.692], [-6.769, 4.786, -1.692], [-5.077, 5.983, -1.692], [0.0, 4.786, -1.692], [-1.692, 1.197, -1.692], [-1.692, 7.18, 0.0], [-3.384, 3.59, 0.0], [1.692, 2.393, 0.0], [-3.384, 8.376, 0.0], [-1.692, 2.393, 0.0], [0.0, 3.59, 0.0], [-3.384, 4.786, 1.692], [-1.692, 5.983, 1.692], [0.0, 0.0, 1.692], [-5.077, 5.983, 1.692], [0.0, 4.786, 1.692], [1.692, 5.983, 1.692], [-1.692, 7.18, 3.384], [-3.384, 3.59, 3.384], [-5.077, 7.18, 3.384], [-3.384, 8.376, 3.384], [-1.692, 2.393, 3.384], [0.0, 3.59, 3.384], [-3.381, 4.784, 5.095], [-1.689, 5.987, 5.077], [0.004, 0.009, 5.058], [-5.074, 5.985, 5.059], [0.003, 4.807, 5.066], [-1.682, 1.213, 5.088], [1.69, 2.432, 6.699], [-3.372, 8.37, 6.718], [0.022, 3.629, 6.751], [-1.694, 7.184, 6.758], [-1.664, 2.429, 6.79], [-3.383, 3.579, 6.81], [-3.339, 9.559, 8.373], [0.014, 4.873, 8.402], [-5.092, 6.083, 8.389], [-3.426, 4.868, 8.43], [-1.618, 1.229, 8.491], [-1.69, 6.031, 8.478], [-0.055, 3.901, 10.207], [-3.206, 8.581, 10.204], [-1.079, 2.111, 10.329], [-3.908, 4.296, 10.451], [-5.5, 6.553, 11.062], [-1.832, 6.45, 11.156], [1.94, 5.026, 11.9], [-2.447, 2.854, 11.79], [-0.55, 4.261, 12.493], [-0.386, 6.631, 13.493], [-4.227, 4.567, 13.292], [-5.3, 7.126, 13.831], [-6.699, 4.937, 14.167], [-1.169, 2.428, 14.404], [-2.782, 7.27, 13.878], [-1.879, 4.924, 14.343], [0.761, 4.749, 14.557], [-1.031, 6.202, 16.413], [-4.279, 8.368, 16.347], [-6.11, 6.122, 16.479], [-2.646, 3.682, 16.577], [-0.173, 3.663, 16.656], [-3.71, 5.845, 15.74], [-5.096, 3.869, 15.852], [-1.797, 1.297, 16.749], [-4.405, 4.9, 18.399], [-1.027, 2.539, 19.05], [0.669, 4.896, 18.727], [-2.728, 7.298, 18.536], [-0.262, 7.216, 18.775], [-3.613, 9.618, 18.654], [-5.217, 7.361, 18.62], [-1.824, 5.004, 18.681]]}}], "notes_on_the_results": {"notes": ["in cell 1 the two interfaces together are rich in the semiconductor's anions, as the search could choose among a face's endings and add atoms; a real contact with fewer to draw on could have another barrier", "at hole barriers under 0.23 eV the Fermi level is inside r²SCAN's own valence band, whose holes may hold the barrier up", "the search could add or remove atoms at the chemical potentials given, as if from a reservoir, and the interface energy includes what that gained; had the two crystals been their only source, with pure elements left over, the same cells would give 0.94 J/m², or less if those elements reacted in turn"]}, "run_times": ["structure search with the learned potential PET-MAD (114 atoms): 487 s on 16 vCPUs (Intel Xeon).", "r²SCAN relaxation in our DFT code (114 atoms): 209 s on 16 vCPUs (AMD EPYC).", "r²SCAN single point in our DFT code (114 atoms): 705 s on 16 vCPUs (Intel Xeon)."]}